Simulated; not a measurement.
{"formula": "Cr23C6", "space_group": "Fm-3m", "property": "Bader charges", "method": {"name": "r²SCAN, with Bader's analysis of the density", "program": "our DFT code", "known_error": "In our tests on over 100 crystals, our DFT code's and VASP's mean charges of an element differed by 0.01 e in the median, and by about 0.3 e at most, in perchlorates, where our DFT code's match a calculation with all the electrons."}, "notes": ["Sites are numbered by element in the order of the structure's list, and are given only where an element's atoms differ by 0.05 e or more.", "A Bader charge is not an oxidation state: in a salt it's usually smaller, and in an alloy it also counts how the atoms share the space.", "Our own script averages the atoms' charges, and gives any maximum of the density on a bond between two like atoms of a non-metal or metalloid to those atoms.", "Electrons between the atoms, as in an electride, count as an atom's unless the density has a maximum there.", "The remaining notes are on the crystal's structure and ground state.", "r²SCAN puts the magnetic metals Cr, Fe and Co too low in energy beside many of their compounds, so one that has been made can seem unstable, most of all where that element is among its competing phases.", "r²SCAN can give a metal moments that are too large, or that the real one lacks, and can choose the wrong order."], "caution": "The crystal's structure or ground state is in some doubt; see the notes after the results.", "values": {"mean_charges_e": {"Cr": 0.45, "C": -1.73}, "charges_of_unlike_sites_e": {"Cr1": 0.41, "Cr2": 0.4, "Cr3": 0.59, "Cr4": 0.37}, "mean_basin_volumes_Å3": {"Cr": 10.8, "C": 10.0}}, "structure": {"cell": {"a": 10.715}, "sites": [["Cr", "4a", 0, 0, 0], ["Cr", "8c", 0.25, 0.25, 0.25], ["Cr", "32f", 0.3824, 0.3824, 0.3824], ["Cr", "48h", 0, 0.17, 0.17], ["C", "24e", 0.2733, 0, 0]], "relaxed_in": "r²SCAN", "starting_structure": "a measured one from the Crystallography Open Database"}, "ground_state": {"method": "r²SCAN", "program": "our DFT code", "energy_above_hull_meV_per_atom": 95, "magnetic_order": "ferrimagnetic", "kind_of_order_is_decided_in_this_method": false}, "notes_on_the_results": {"notes": ["The remaining notes are on the crystal's structure and ground state.", "The magnetic order is undecided, since most of the net moment is that of Cr spins, alone or in chains or layers, on which the other spins' couplings largely cancel, and no order was obtained that differs only in that these alternate.", "In its magnetic order, a distortion strains the crystal by up to 0.3% and shifts atoms by up to 0.07 Å, which is averaged out in the structure that is given."]}, "run_times": {"this_property": ["Our DFT code, r²SCAN single point with Bader charges (29 atoms, 7×7×7 k-mesh, spin-polarised): 19 min on 16 vCPUs (AMD EPYC)."]}}